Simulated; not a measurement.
{"material": "HfO2 with Ga on 18.8% of the cation sites and compensating vacancies on 4.69% of the O sites, stress-free", "series": ["Fluorite oxides with 6 Ga on cation sites and 3 anion vacancies, in a cell of 32 formula units, stress-free: the host changes", "HfO2 with 6 X on cation sites and 3 anion vacancies, in a cell of 32 formula units, stress-free: the element X changes", "HfO2 with 2n Ga on cation sites and n anion vacancies, in a cell of 32 formula units, stress-free: the number n changes"], "method": "Plane-wave PAW DFT in our DFT code, with static nuclei, in a neutral periodic cell of 32 formula units, Hf26Ga6O61. Structures were searched with the learned potential PET-MAD, which also proposed the steps, and relaxed on r²SCAN+rVV10's forces at the k-point (¼, ¼, ¼). Values in r²SCAN, PBEsol and LDA are each relaxed again in that functional, on its own lattice, and HSE06's are single points on the r²SCAN+rVV10 structures. Energies, gaps and charges are taken on four k-points that include Γ, after a search for lower electronic states, which also tries spin in the main method, and in the others if the gap is narrow. A gap is between the last filled and the first empty level there, a defect's included. The smooth cutoff is centred at 570 eV, or 510 eV in HSE06. The cell's edges are free and its angles held. The polar phase's long axis is a, its polar and spacer layers alternate along b, and its polar axis is c. Space groups are those of the pure oxides. The starting state was tested for a plateau by relaxing its atoms further, towards 0.001 eV/Å, and then its cell if they moved, and any fall of over 0.5 meV per formula unit was kept. The reversed states and any minimum on a route weren't tested so. The cations are in one fixed quasi-random arrangement. Coordinations are Hoppe's effective ones, with their weighted bond lengths. The dopants' and vacancies' sites aren't searched again in the reversed state, so it can differ in energy. Uniform reversal is a climbing elastic band on which the rows of anions along c are held in step, as is the ions' net shift along a and b. The atoms are otherwise free. A barrier is its top over the starting state. That top wasn't tested for a second unstable direction, so a lower way may lie beside it. The polarisation is half the charge that a reversal moves along c, by Berry phases. Those phases, and the images' and the reversed state's energies, are at (¼, ¼, ¼). The steepest slope is the field along c at which the band's own path would run downhill throughout. Nothing is relaxed in a field, so it only estimates the intrinsic coercive field. Real films switch by nuclei and moving walls, at lower fields. The free path holds no atoms, and its barrier depends on the cell's size. It was searched with PET-MAD, on which its way between the saddles rests. The other methods have only the saddle that is highest in the main one.", "known_errors": ["The checks against measurements give mean differences, for r²SCAN+rVV10 unless another method is named. Our marks were set beforehand. A value's is in brackets, and changes between compositions or stresses have to be within 50% of their size, with 80% going the right way.", "The polarisation by the tetragonal route, against spontaneous ones inferred from Y-doped HfO2 films: 12% off on 3 values (mark 20%). This met our marks.", "That polarisation, against √3 times the remanent one of (111) HfO2 films with Ce, Y or Zr: 2.1 times as large on 5 values (mark 20%); the changes are 46% off; 2 of 2 go the right way. This missed our marks. A remanent value counts only the part of a film that is polar and switches.", "The steepest slope of a uniform reversal's energy against its polarisation, on the route where it's least, against the coercive fields along c of (111) HfO2 films with Ce, Y or Zr: 7.7 times as large on 5 values (mark 50%). This missed our marks. Films switch by nuclei and moving walls.", "Barriers have no measured values. Other dopants weren't checked, nor the effects of vacancies or strain.", "VASP's r²SCAN+rVV10 differs by 4% on 22 barriers (of 74 meV per formula unit on average).", "In undoped crystals, on 24 barriers (of 106 meV per formula unit on average), the differences from the RPA are 5% for r²SCAN+rVV10, 7% for r²SCAN, 5% for PBEsol, 9% for LDA and 12% for HSE06.", "The free path is searched twice, the second time harder, and the lower sound one is kept. ", "Our DFT code warns that the Berry phases' mesh is coarse, but 2×2×4 k-points changed 15 polarisations by 0.3% at most.", "Another quasi-random arrangement of the dopants changed 48 uniform barriers by 11% on average, and 37 meV per formula unit at most."], "starting_state": {"r²SCAN+rVV10": {"a_b_c_A": [5.202, 4.989, 5.036], "volume_per_cation_site_A3": 32.68, "by_element": {"Ga": {"coordination": 4.7, "bond_A": 1.937, "bader_charge_e": 1.99}, "Hf": {"coordination": 6.4, "bond_A": 2.115, "bader_charge_e": 2.72}, "O": {"coordination": 3.2, "bond_A": 2.082, "bader_charge_e": -1.36}}, "mean_anion_shifts_from_fluorite_A": {"tetragonal_along_a": 0.351, "polar_along_c": 0.205, "antipolar_along_c": 0.296}}, "gap_eV": {"r²SCAN+rVV10": 4.2, "HSE06": 5.36}}, "uniform_reversal": {"by the tetragonal structure": {"motion": "The threefold oxygens go back through their fluorite sites, and the same layers end polar.", "no_band_to_a_reversed_state": "In r²SCAN+rVV10 the reversed state relaxed to a structure nearer to the tetragonal phase. It ended 0.40 Å rms from the pure tetragonal phase, with 7 atoms over 0.7 Å from its sites, and 16% of the way to the antipolar phase.", "HSE06_along_the_band": {"about": "The r²SCAN+rVV10 top is image 3, where the start is 0. HSE06 was run on each inner image whose r²SCAN+rVV10 energy over the start is positive and exceeds 80% of HSE06's at that top, and its highest counts as its top. Its own path wasn't relaxed.", "energy_by_image_meV_per_formula_unit": {"2": 9.4, "3": 10.8, "4": 7.3}}, "r²SCAN+rVV10": {"tetragonal_minimum": "a distorted one, in which only 43% of the Hf and Zr that could have eight bonds keep them", "anions'_mean_travel_against_the_cations_A": 0.23, "effective_charge_of_an_anion_over_that_travel_e": -1.92, "images": {"charge_switched_uC_per_cm2": [0.0, 5.2, 9.9, 14.9, 23.8, 33.1, 41.3], "energy_meV_per_formula_unit": [0.0, 5.4, 13.8, 16.4, -5.5, -14.8], "largest_force_left_eV_per_A": 0.05}}, "top": {"r²SCAN+rVV10": {"a_b_c_A": [5.208, 4.994, 5.053], "volume_per_cation_site_A3": 32.85, "by_element": {"Ga": {"coordination": 4.7, "bond_A": 1.936, "bader_charge_e": 1.99}, "Hf": {"coordination": 6.2, "bond_A": 2.109, "bader_charge_e": 2.72}, "O": {"coordination": 3.1, "bond_A": 2.076, "bader_charge_e": -1.36}}, "mean_anion_shifts_from_fluorite_A": {"tetragonal_along_a": 0.347, "polar_along_c": 0.118, "antipolar_along_c": 0.198}}, "gap_eV": {"r²SCAN+rVV10": 4.31, "HSE06": 5.44}}}, "with the layers changing roles": {"motion": "The spacer layers turn polar as the polar ones turn into spacers. Halfway is the Pbcn structure, or the tetragonal one where the antipolar shift vanishes.", "no_band_to_a_reversed_state": "In r²SCAN+rVV10 the reversed state distorted past our own limits for counting it as that phase, or changed its variant. It ended 0.39 Å rms from the pure polar phase, with 9 atoms over 0.7 Å from its sites, and 50% of the way to the tetragonal phase."}, "across the cation planes": {"motion": "The threefold oxygens go on through a plane of cations, by the Pbcm structure. That moves charge the opposite way to the other two routes.", "barrier_meV_per_formula_unit": {"r²SCAN+rVV10": 169.2, "r²SCAN": 186.0, "PBEsol": 164.4, "LDA": 155.8, "HSE06": 200.8}, "polarisation_uC_per_cm2": {"r²SCAN+rVV10": 83.2, "r²SCAN": 84.8, "PBEsol": 83.0, "LDA": 82.7}, "steepest_slope_as_a_field_there_and_back_MV_per_cm": {"r²SCAN+rVV10": [15.9, 19.8], "r²SCAN": [18.1, 20.8], "PBEsol": [15.5, 19.5], "LDA": [14.7, 19.8]}, "reversed_state's_energy_meV_per_formula_unit": {"r²SCAN+rVV10": 6.7, "r²SCAN": 4.3, "PBEsol": 7.1, "LDA": 8.7}, "r²SCAN+rVV10": {"anions'_mean_travel_against_the_cations_A": 0.883, "effective_charge_of_an_anion_over_that_travel_e": -2.02, "images": {"charge_switched_uC_per_cm2": [0.0, 8.9, 21.2, 35.5, 51.8, 69.7, 89.1, 106.3, 122.6, 137.0, 149.2, 158.8, 166.3], "energy_meV_per_formula_unit": [0.0, 15.4, 54.5, 91.0, 124.7, 158.5, 169.2, 163.6, 139.0, 90.4, 43.5, 16.1, 6.7], "largest_force_left_eV_per_A": 0.05}}, "top": {"r²SCAN+rVV10": {"a_b_c_A": [5.196, 4.954, 4.913], "volume_per_cation_site_A3": 31.61, "by_element": {"Ga": {"coordination": 4.9, "bond_A": 1.966, "bader_charge_e": 1.99}, "Hf": {"coordination": 6.4, "bond_A": 2.12, "bader_charge_e": 2.71}, "O": {"coordination": 3.1, "bond_A": 2.082, "bader_charge_e": -1.35}}, "mean_anion_shifts_from_fluorite_A": {"tetragonal_along_a": 0.358, "polar_along_c": 0.66, "antipolar_along_c": 0.645}}, "gap_eV": {"r²SCAN+rVV10": 3.8, "HSE06": 4.93}}}}, "lowest_free_path_found": {"search": "PET-MAD relaxed 2 paths, towards 1 reversed state. The one that was kept, by its r²SCAN+rVV10 top, began as the route across the cation planes, taken by single rows of oxygen. It has 11 high summits in PET-MAD, of which r²SCAN+rVV10 refined 2.", "barrier_meV_per_formula_unit": {"r²SCAN+rVV10": 72.8, "r²SCAN": 80.0, "PBEsol": 71.0, "LDA": 68.3, "HSE06": 87.1}, "r²SCAN+rVV10": {"barrier_eV_per_cell": 2.33, "barrier_over_the_lowest_uniform_one": 0.43, "rows_of_oxygen_at_the_top": {"under a fifth of the way": 4, "on their way": 4, "over four fifths of the way": 0}}, "top": {"r²SCAN+rVV10": {"a_b_c_A": [5.171, 4.967, 5.015], "volume_per_cation_site_A3": 32.2, "by_element": {"Ga": {"coordination": 5.0, "bond_A": 1.961, "bader_charge_e": 2.0}, "Hf": {"coordination": 6.4, "bond_A": 2.116, "bader_charge_e": 2.71}, "O": {"coordination": 3.2, "bond_A": 2.086, "bader_charge_e": -1.35}}, "mean_anion_shifts_from_fluorite_A": {"tetragonal_along_a": 0.322, "polar_along_c": 0.498, "antipolar_along_c": 0.535}}, "gap_eV": {"r²SCAN+rVV10": 3.94, "HSE06": 5.09}}}, "changes": {"from": "HfO2, stress-free", "the barrier to uniform reversal across the cation planes, in meV per formula unit": {"r²SCAN+rVV10": 1.5, "r²SCAN": 4.0, "PBEsol": -6.1, "LDA": -10.4, "HSE06": 0.7, "methods_agree_on_the_sign": "no"}, "the barrier on the lowest free path found, in meV per formula unit": {"methods_agree_on_the_sign": "yes"}, "the polarisation that reverses across the cation planes, in μC/cm²": {"r²SCAN+rVV10": 15.0, "r²SCAN": 15.5, "PBEsol": 15.3, "LDA": 15.3, "methods_agree_on_the_sign": "yes"}}, "r²SCAN+rVV10_structure_at_the_top_across_the_cation_planes": {"cell_A": [[10.391, 0.0, 0.0], [0.0, 9.908, 0.0], [0.0, 0.0, 9.826]], "fractional_positions": {"Ga": "0.9975 0.0039 0.9690; 0.2577 0.5009 0.2176; 0.4791 0.2064 0.2177; 0.5008 0.5078 0.4796; 0.4860 0.7318 0.7203; 0.7526 0.5015 0.2175", "Hf": "0.0207 0.0103 0.4718; 0.9902 0.2459 0.2134; 0.9623 0.2554 0.6912; 0.0191 0.5162 0.9681; 0.0270 0.5130 0.4607; 0.9925 0.7412 0.2207; 0.9859 0.7388 0.7106; 0.2271 0.0252 0.2152; 0.2380 0.9898 0.7215; 0.2852 0.2515 0.9707; 0.2712 0.2365 0.4915; 0.2342 0.5059 0.7262; 0.2628 0.7451 0.9679; 0.2708 0.7315 0.4699; 0.5191 0.0084 0.9717; 0.5140 0.0079 0.4656; 0.4895 0.2475 0.7251; 0.5170 0.5143 0.9673; 0.4643 0.7528 0.2172; 0.7365 0.0088 0.2246; 0.7320 0.0084 0.7045; 0.7661 0.2383 0.9835; 0.7541 0.2598 0.4513; 0.7309 0.5360 0.7178; 0.7631 0.7332 0.9986; 0.7785 0.7461 0.4675", "O": "0.1274 0.1570 0.0804; 0.1294 0.1591 0.3521; 0.1231 0.1552 0.6162; 0.0885 0.4226 0.2355; 0.2001 0.4228 0.5050; 0.0440 0.4301 0.7358; 0.1954 0.4271 0.9479; 0.1238 0.6526 0.0915; 0.1351 0.6519 0.3443; 0.1287 0.6483 0.5965; 0.1222 0.6582 0.8426; 0.0538 0.9334 0.2581; 0.2048 0.9222 0.5022; 0.0487 0.9272 0.7098; 0.1736 0.9422 0.9444; 0.3778 0.0950 0.0930; 0.3694 0.1066 0.3467; 0.3776 0.0939 0.5992; 0.3743 0.0964 0.8456; 0.3447 0.3325 0.1952; 0.4459 0.3347 0.5254; 0.2973 0.3116 0.7439; 0.4599 0.3223 0.9539; 0.3683 0.5977 0.0954; 0.3881 0.5871 0.3434; 0.3820 0.6087 0.6006; 0.3736 0.6021 0.8482; 0.2868 0.8326 0.2079; 0.4471 0.8191 0.4309; 0.3191 0.8184 0.7459; 0.4444 0.8253 0.0028; 0.6212 0.1524 0.0980; 0.6135 0.1560 0.3418; 0.6240 0.1505 0.5906; 0.6366 0.1431 0.8432; 0.6558 0.4420 0.3934; 0.5635 0.4350 0.7584; 0.6928 0.4247 0.0092; 0.6229 0.6349 0.1365; 0.6256 0.6410 0.5702; 0.6228 0.6652 0.8534; 0.5534 0.9324 0.2263; 0.6974 0.9308 0.4615; 0.5561 0.9096 0.7072; 0.6975 0.9220 0.9907; 0.8770 0.0957 0.0932; 0.8737 0.1102 0.3430; 0.8684 0.1006 0.5831; 0.8945 0.1168 0.8391; 0.8075 0.3241 0.2310; 0.9442 0.3294 0.4730; 0.7863 0.3440 0.6734; 0.9422 0.3331 0.9992; 0.8798 0.5951 0.1032; 0.8747 0.5988 0.3436; 0.8811 0.5950 0.5904; 0.8694 0.6140 0.8508; 0.7990 0.8163 0.2400; 0.9561 0.8191 0.4742; 0.8024 0.8199 0.6886; 0.9390 0.8305 0.0033"}}, "run_times": ["tighter r²SCAN+rVV10 relaxations of the phases in our DFT code, 14 runs (93 atoms): 76 to 174 s each on 8 vCPUs (Intel Xeon).", "one route's r²SCAN+rVV10 relaxations and elastic bands in our DFT code, with starts and steps from PET-MAD, 3 runs (93 atoms): 390 to 1,338 s each on 4 vCPUs (AMD EPYC).", "a search for paths with PET-MAD, and its r²SCAN+rVV10 saddles in our DFT code (93 atoms): 651 s on 8 vCPUs (AMD EPYC).", "a search for paths with PET-MAD, and its r²SCAN+rVV10 saddles in our DFT code (93 atoms): 738 s on 16 vCPUs (AMD EPYC).", "r²SCAN+rVV10 single points in our DFT code, with a search for lower electronic states and Bader charges (93 atoms): 561 s on 16 vCPUs (AMD EPYC).", "the phases, bands and saddle relaxed again in r²SCAN, in our DFT code, with steps from PET-MAD (93 atoms): 663 s on 8 vCPUs (AMD EPYC).", "tighter r²SCAN relaxations of the phases in our DFT code (93 atoms): 606 s on 8 vCPUs (Intel Xeon).", "r²SCAN single points in our DFT code, with a search for lower electronic states (93 atoms): 248 s on 16 vCPUs (AMD EPYC).", "the phases, bands and saddle relaxed again in PBEsol, in our DFT code, with steps from PET-MAD (93 atoms): 482 s on 8 vCPUs (AMD EPYC).", "tighter PBEsol relaxations of the phases in our DFT code (93 atoms): 448 s on 8 vCPUs (Intel Xeon).", "PBEsol single points in our DFT code, with a search for lower electronic states (93 atoms): 67 s on 16 vCPUs (AMD EPYC).", "the phases, bands and saddle relaxed again in LDA, in our DFT code, with steps from PET-MAD (93 atoms): 792 s on 8 vCPUs (AMD EPYC).", "tighter LDA relaxations of the phases in our DFT code (93 atoms): 334 s on 8 vCPUs (Intel Xeon).", "LDA single points in our DFT code, with a search for lower electronic states (93 atoms): 52 s on 16 vCPUs (AMD EPYC).", "HSE06 single points in our DFT code, with a search for lower electronic states (93 atoms): 91 s on one H200.", "r²SCAN+rVV10 single points in our DFT code, with a search for lower electronic states and Berry phases (93 atoms): 791 s on 8 vCPUs (AMD EPYC).", "r²SCAN single points in our DFT code, with a search for lower electronic states and Berry phases (93 atoms): 277 s on 16 vCPUs (AMD EPYC).", "PBEsol single points in our DFT code, with a search for lower electronic states and Berry phases (93 atoms): 99 s on 16 vCPUs (AMD EPYC).", "LDA single points in our DFT code, with a search for lower electronic states and Berry phases (93 atoms): 84 s on 16 vCPUs (AMD EPYC).", "r²SCAN+rVV10 single points in our DFT code, with a search for lower electronic states, 2 runs (93 atoms): 94 to 108 s each on 16 vCPUs (AMD EPYC).", "HSE06 single points in our DFT code, with a search for lower electronic states (93 atoms): 31 s on one H100."]}